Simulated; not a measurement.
{"title": "A matched pair for the selective deposition of TiO₂: Ti(NMe₂)₄, with no inhibitor, on Ru(0001) and on TiO₂", "precursor": "Ti(NMe₂)₄ [tetrakis(dimethylamido)titanium]", "series": ["Selective deposition: each precursor, with no inhibitor, on two surfaces. The first is bare Ru(0001), and the second is amorphous TiO₂ with 4.1 OH per nm²", "Selective deposition: Ti(NMe₂)₄ [tetrakis(dimethylamido)titanium], with no inhibitor, on two surfaces. The first is bare Ru(0001), and the second is each member in turn"], "method": "Plane-wave PAW DFT, on periodic slabs. Learned potentials quenched any glass and proposed the poses and paths, and r²SCAN+rVV10 refined the lowest, so it gives the structures, bond lengths and charges. The other functionals' energies are single points on those structures, with hybrids only where the slab has a gap. A lower pose or path may exist, and only a few sorts of first reaction were searched.", "known_errors": "Such calculations failed our test of whether they predict a measured selectivity. A kinetic rule, which we fixed beforehand, turned their energies into a call of growth on one surface, on the other, or with no selectivity. It was right for 22 of 50 published cases (44%), where always saying “no selectivity” is right for 25. Of the 25 selective cases it got 6 and had 3 backwards, and it called 9 of the other 25 selective. Where all the functionals agreed it was right for 19 of 38. On 24 further cases it got 11, as does that same guess. This tests the slabs, the energies and that rule together, and says nothing of any one energy's accuracy. The simpler comparisons of rates that are given here weren't tested themselves, and neither they nor the methods' agreement should be read as a forecast of whether or where a film grows. Each surface is one small, ideal patch, which is taken to stay as it is. A rate is that of the most reactive site that was found, however scarce, so a face with few such sites can seem as reactive as one with many. Steps, grain boundaries, dirt, later reactions, the precursor's decomposition in the gas and the growth of nuclei are left out, so a ratio of first steps' rates isn't a film's selectivity. This method's transition states missed our check against measurements: r²SCAN+rVV10 put 18 of 19, mostly of small molecules on silicon and metals, lower against the gas than experiments do, and was off by 0.38 eV on average (76% of their mean size, or 3.7 decades in a rate at 250 °C), and rev-vdW-DF2 by 0.30 eV (59%). A second check judged r²SCAN+rVV10's mean errors by pass marks that we fixed beforehand. Its measurements are mostly of small molecules, and its desorptions mostly of weakly bound ones, near 200 K. The 55 free-energy barriers to desorption from metals were 22% off, mostly too high, which passes, but is no better than guessing one value for all (rev-vdW-DF2 was 30% off, mostly too low, and misses). Without Au and Ag r²SCAN+rVV10's error is 32%, which would miss. The 31 on bare oxides and graphite were 18% off, which passes (rev-vdW-DF2 was 29% off, and misses). The 20 prefactors of desorption were 1.5 decades off, mostly too high, which only just passes, but is no better than guessing one value for all. The 16 free-energy barriers to a first reaction on metals were 26% off, mostly too low, which misses (rev-vdW-DF2 was 26% off, mostly too low, and misses). The 14 free-energy barriers to a layer's decomposition on metals were 51% off, mostly too high, which misses, and is no better than guessing one value for all (rev-vdW-DF2 was 50% off, and misses). The worst was four times too high, in a perfect layer that left its fragments no free site, and 3 more layers gave no value. The 10 chances that a precursor reacts at a collision were 4.2 decades off, too high in 8, which misses, and is no better than guessing one value for all (rev-vdW-DF2 was 4.0 decades off, too high in 8, and misses). About half of those references are our estimates from the dose that saturates a face, whereas the calculation is for its best site. The 12 chances that H₂ or CH₄ reacts at a collision with a metal were 1.6 decades off, too high in 12, which passes (rev-vdW-DF2 was 1.0 decades off, too high in 10, and passes). The 43 full layers' densities were 27% off, which misses. On metals the outcome was right for 42 of 43 molecules that react on heating, and 18 of 27 that leave whole, which misses. Another 5 of its slowest cases hadn't ended. No rate was checked for a precursor of Mo, Ru or Hf, on a native oxide, or for any precursor on a layer.", "definitions": "Energies are electronic ones, in eV, with no zero-point term. A binding energy, a top and a reaction energy count from the surface and the molecule apart, and are negative where they lie lower. A reaction's top is its highest saddle, or what stands in for one, and its products may lie higher still. Its barrier is that top above the whole molecule's bound state, as it's given. No barrier was searched between that state and the gas or a path's start, so the desorption barrier is taken as the binding's size. A reaction's values are those of the site where its path was followed, and its product may lie lower at another. A table of the fastest reaction's rates takes each method's own fastest at each temperature. A star marks what is bound to the surface, and ·H a molecule or ligand that has taken up a hydrogen.", "rates": {"about": "Rates are by transition-state theory, from each named method's energies on r²SCAN+rVV10's structures, with a value for each temperature. The spread is the range of the methods' logarithms. rev-vdW-DF2 and optB88-vdW are close kin, so their agreement shows little. Gases are ideal, with their translation, rigid rotation, symmetry number and spin. Calculated vibrations are r²SCAN+rVV10's harmonic ones, of the whole molecule and of the surface's light atoms that it engages. A small imaginary one counts as real, and any under 50 cm⁻¹ is raised to that. Estimated vibrations come from a rule of ours, which turns a gas's rigid motions into soft vibrations and is fitted to calculated ones, so their prefactors are only typical ones. On 919 calculated states, most of them outside that fit, it misses the free energy's thermal part by 12% on average (about 13-fold in a rate at 280 °C), and by far more with bulky ligands, so it's shifted to match a like calculated state where there is one. Every site is taken to cover 0.2 nm², to match the calculated one, to ignore its neighbours and to trap each molecule that strikes it while it's empty. Desorption follows from that by detailed balance. “At once” marks a constant over kT/h, about 10¹³ s⁻¹, where this theory fails and no spread is given. A reaction's rate is how fast an unreacted site is converted for good, if that were its only reaction. A product can fall back until its by-product leaves, or until a further step uses it up, which is assumed to take a second. Only the time that a site spends unreacted is counted, so a rate can exceed that step's. A reaction with no barrier, whose product lies below the bound molecule, is taken straight from the gas, with no wait as that molecule, so its rate is an upper limit. An H atom that splits off an arriving molecule on a metal is assumed not to return. The rate includes the wait for a molecule, so it can't exceed the collisions, and methods that all reach that limit may still differ on the barrier. Tunnelling, other conformers and a weakly bound molecule's free gliding are left out, so the spread isn't the whole error. These are single steps on an ideal face, and not rates of growth.", "celsius": [150, 250, 350], "pressures_Pa": {"precursor": 10}}, "surfaces": {"Ru(0001)": {"is": "bare Ru(0001)", "work_function_eV": {"r²SCAN+rVV10": 5.15}}, "TiO₂": {"is": "amorphous TiO₂ with 4.1 OH per nm²", "note": "This is one patch of 1.5 nm² of one glass, whose sites differ from each other and from other patches'. It has a hollow about 5 Å deep. In r²SCAN+rVV10 its three water molecules gain 1.35, 1.05 and 0.44 eV in turn, so the last is too weakly bound to stay even in moist air, and the second would probably desorb in a hot, dry reactor.", "slab's_band_edges_from_the_vacuum_eV": {"r²SCAN+rVV10": {"highest_filled": -7.81, "lowest_empty": -4.6}, "HSE06-D3(BJ)": {"highest_filled": -8.55, "lowest_empty": -4.15}}}}, "precursor_on_the_clean_surfaces": {"Ru(0001)": {"cell": "1.01 nm², 64 atoms before the gas, 3×3 k-points and 510 eV", "doubts": ["Some of these results are doubtful; see the notes after them."], "whole_molecule": {"held_by": "3 bonds between its Ti and the face's Ru and 3 bonds between its N and the face's Ru", "shortest_distances_Å": {"its Ti to the face's Ru": 2.76, "its N to the face's Ru": 2.16}, "its_most_stretched_bond": "Ti–N, by 8%", "bader_charge_of_the_bound_molecule_e": -0.11, "binding_energy_eV": {"r²SCAN+rVV10": -3.74, "rev-vdW-DF2": -3.02, "optB88-vdW": -2.98, "spread": "0.76 eV (20%)"}, "vibrations": "calculated", "desorption": {"log10_prefactor_per_second_at_250_C": 23.8, "log10_rate_constant_per_second": {"r²SCAN+rVV10": [-20.6, -12.1, -6.3], "rev-vdW-DF2": [-12.0, -5.1, -0.5], "optB88-vdW": [-11.5, -4.8, -0.2], "spread": [9.1, 7.3, 6.1]}}}, "fastest_reaction_by_r²SCAN+rVV10_at_250_C": {"equation": "Ti(NMe₂)₄ → C₈H₂₃N₄Ti* + H*, by C–H scission", "doubts": ["Some of these results are doubtful; see the notes after them."], "sort": "scission of one of its C–H bonds", "lengths_at_its_top_Å": {"C–H, parting": 1.52}, "bader_charge_of_the_gas's_atoms_at_its_end_e": -0.6, "barrier_eV": {"r²SCAN+rVV10": 0.39, "rev-vdW-DF2": 0.37, "optB88-vdW": 0.45, "spread": "0.08 eV (21%)"}, "top_eV": {"r²SCAN+rVV10": -3.35, "rev-vdW-DF2": -2.65, "optB88-vdW": -2.53, "spread": "0.82 eV (24%)"}, "reaction_energy_eV": {"r²SCAN+rVV10": -4.35, "rev-vdW-DF2": -3.58, "optB88-vdW": -3.42, "spread": "0.93 eV (21%)"}, "vibrations": "calculated", "log10_prefactor_per_second_at_250_C": 13.1, "notes_on_the_results": {"doubts": ["On its path the molecule comes near its periodic image, so the values include that contact."]}}, "log10_rate_of_the_fastest_reaction_per_site_per_second": {"r²SCAN+rVV10": [4.2, 4.2, 4.1], "rev-vdW-DF2": [4.2, 4.2, 4.1], "optB88-vdW": [4.2, 4.2, 4.1], "spread": [0.0, 0.0, 0.0]}, "other_reactions": [{"equation": "Ti(NMe₂)₄ → Ti(NMe₂)₃* + NMe₂*", "no_result": "DFT followed it, but its top, its product or its rate was unsound, so its values are left out. As calculated it wasn't clearly faster than those that are given, though it might be."}], "notes_on_the_results": {"doubts": ["The bound molecule comes within 3.0 Å of its periodic image, so its energy includes that contact."]}}, "TiO₂": {"cell": "1.46 nm², 117 atoms before the gas, 1×1 k-points and 540 eV", "whole_molecule": {"held_by": "2 bonds between its N and the face's Ti and 1 bond between its Ti and the face's O", "shortest_distances_Å": {"its N to the face's Ti": 2.21, "its Ti to the face's O": 2.16}, "its_most_stretched_bond": "Ti–N, by 10%", "bader_charge_of_the_bound_molecule_e": 0.29, "binding_energy_eV": {"r²SCAN+rVV10": -1.97, "rev-vdW-DF2": -1.49, "optB88-vdW": -1.86, "HSE06-D3(BJ)": -1.93, "ωB97M-V": -1.97, "spread": "0.48 eV (24%)"}, "vibrations": "calculated", "desorption": {"log10_prefactor_per_second_at_250_C": 24.3, "log10_rate_constant_per_second": {"r²SCAN+rVV10": [3.2, 7.3, 10.0], "rev-vdW-DF2": [8.9, 11.9, "at once"], "optB88-vdW": [4.6, 8.4, 10.9], "HSE06-D3(BJ)": [3.7, 7.7, 10.3], "ωB97M-V": [3.3, 7.3, 10.0], "spread": [5.7, 4.6, null]}}}, "fastest_reaction_by_r²SCAN+rVV10_at_250_C": {"equation": "O–H* + Ti(NMe₂)₄ → O–Ti(NMe₂)₃* + HNMe₂", "doubts": ["Some of these results are doubtful; see the notes after them."], "sort": "exchange of its NMe₂ with the face's O–H", "reaction_energy_with_the_by_product_in_the_gas_eV": {"r²SCAN+rVV10": -1.88, "rev-vdW-DF2": -1.64, "optB88-vdW": -1.9, "HSE06-D3(BJ)": -2.02, "ωB97M-V": -1.91, "spread": "0.38 eV (20%)"}, "desorption_barrier_of_the_by_product_eV": {"r²SCAN+rVV10": 0.67, "rev-vdW-DF2": 0.52, "optB88-vdW": 0.64, "HSE06-D3(BJ)": 0.58, "ωB97M-V": 0.69, "spread": "0.17 eV (25%)"}, "vibrations": "calculated", "notes_on_the_results": {"doubts": ["No barrier was found on the path to its product, so its rate is an upper limit."]}}, "log10_rate_of_the_fastest_reaction_per_site_per_second": {"r²SCAN+rVV10": [4.2, 4.2, 4.1], "rev-vdW-DF2": [4.2, 4.2, 4.1], "optB88-vdW": [4.2, 4.2, 4.1], "HSE06-D3(BJ)": [4.2, 4.2, 4.1], "ωB97M-V": [4.2, 4.2, 4.1], "spread": [0.0, 0.0, 0.0]}, "other_reactions": [{"equation": "Ti(NMe₂)₄ → Ti(NMe₂)₃* + NMe₂*", "doubts": ["Some of these results are doubtful; see the notes after them."], "r²SCAN+rVV10": {"top_eV": -1.75, "reaction_energy_eV": -1.9}, "notes_on_the_results": {"doubts": ["At 250 °C its product mostly falls back.", "One of its bonds parts where no saddle was located, so its saddle is that of another stage.", "Its reaction energy is that of a lower form of the product, to which no way was calculated."]}}]}}, "comparison": {"about": "These are calculated steps on ideal slabs, and no forecast of whether or where a film grows, even where the methods agree. A rule that we built on such steps called 22 of 50 published cases of selective deposition rightly (44%), where always saying “no selectivity” gets 25. What follows comes from the same states as the rates above. The precursor's uptake is how often an empty site gains it for at least a second. Where the bound molecule stays that long, every collision is assumed to count, less any that a calculated saddle before that state turns back. Otherwise it's the collisions times the chance of its likeliest reaction that leaves its central atom there. It has a range where a product can fall back or carry that atom off, or where the whole molecule, if it ignored its neighbours, would fill most sites but leaves within a second, as the further step that uses that state up takes a second or no time. Where r²SCAN+rVV10 has a by-product leave within that second, its calculated exit is the further step, and gives no range.", "log10_of_the_precursor's_uptake_on_Ru(0001)_over_that_on_TiO₂": {"r²SCAN+rVV10": [0.0, 0.0, 0.0], "rev-vdW-DF2": [0.0, 0.0, 0.0], "optB88-vdW": [0.0, 0.0, 0.0], "spread": [0.0, 0.0, 0.0]}, "at_250_C": "By r²SCAN+rVV10, on Ru(0001) the precursor binds by 3.7 eV and stays, and is assumed to be taken up at every collision, which is an upper limit, as any barrier on its way in is left out. On TiO₂ the precursor is taken up by reacting (O–H* + Ti(NMe₂)₄ → O–Ti(NMe₂)₃* + HNMe₂), at about 10^4 s⁻¹. On TiO₂ DFT didn't search for a barrier on the way to that path's start, so the rate may be too high. Its calculated uptake is within tenfold on the two by all 3 methods. It's over 1 s⁻¹ on both by all 3 methods."}, "run_times": {"about": "Measured hours of all the calculations that this pair draws on, most of which other records share. A card is a GPU.", "programs": ["dft", "dft", "PET-MAD-S 1.6.0", "simple-dftd3 1.7"], "r²SCAN+rVV10": {"core_hours": 631.28}, "rev-vdW-DF2": {"core_hours": 17.57}, "optB88-vdW": {"core_hours": 21.86}, "HSE06-D3(BJ)": {"core_hours": 28.07, "card_hours": 0.01}, "ωB97M-V": {"core_hours": 32.95, "card_hours": 0.02}, "searches, and other runs": {"core_hours": 153.85, "card_hours": 0.08}}}